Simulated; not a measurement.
{"formula": "BaCuAmO2(BO3)", "space_group": "P4bm", "property": "magnetic ground state among collinear orders", "method": {"name": "r²SCAN", "program": "dft", "known_error": "On compounds of Ce, Yb and the actinides in our tests, it told rightly whether a magnet has a net moment or is an antiferromagnet in 29 of 41, and gave moments to 30 of 43 that have no magnetic order."}, "notes": ["The moments are spins alone, and a site's is that within a sphere whose radius is about 0.4 of its atom's shortest bond.", "The values with spin–orbit coupling rest on a further run, with no atom moved and the spins started along c. All the others leave it out.", "Nearly all the compounds of Am from which the hull is built are copies of like elements' compounds, so a missing competing phase is likelier than usual.", "r²SCAN binds monovalent Cu in oxides too weakly against divalent Cu and the metal, by about 0.1 eV for each Cu atom in our test against measurement. So it makes Cu₂O unstable against CuO and Cu, though the real one is stable.", "A partly filled 5f shell has several states in r²SCAN, and a calculation can end in one that is up to 0.1 eV per atom above the lowest, with another gap and another ranking of the magnetic orders. In our tests against measurement, r²SCAN bound trivalent americium too weakly, by about 0.8 eV for each Am atom, and tetravalent by 0.4. So it can make americium divalent where it really isn't.", "The moments on americium are the spins alone, without the orbital moment. In trivalent americium, the usual kind, the orbital moment cancels the spin, so americium may really have no moment.", "r²SCAN puts the filled 5f levels of americium too high and the empty ones too low, so the real gap may be much wider than r²SCAN's, as it was by 1.5 to 2 eV in our tests of three dioxides.", "The ground state's two gaps alone don't show whether spin–orbit coupling has inverted the bands.", "With spin–orbit coupling a gap in r²SCAN is usually too narrow, unless the bands are inverted, so it needn't be nearer the real one than the gap without."], "caution": "Some of these results are doubtful; see the notes after them.", "values": {"magnetic_order": "antiferromagnetic", "kind_of_order_is_decided_in_this_method": false, "net_moment_μB_per_formula_unit": 0.0, "site_moments_μB": {"Cu": [0.47, -0.47], "Am": [5.5, -5.5]}, "with_spin_orbit": {"sizes_of_spin_moments_μB": {"Cu": 0.42, "Am": 5.29}}, "without_it_on_the_same_k_points": {"sizes_of_spin_moments_μB": {"Cu": 0.47, "Am": 5.5}}, "list_of_orders": [{"order": "spins opposed in half of the Am–Cu pairs at 3.19 Å, all of the Cu–Cu pairs at 3.89 Å, all of the Am–Am pairs at 3.89 Å, all of the Cu–Cu pairs at 7.48 Å and all of the Am–Am pairs at 7.48 Å", "energy_meV_per_magnetic_atom": -5.2}, {"order": "the ground state's order (spins opposed in half of the Am–Cu pairs at 3.19 Å, all of the Cu–Cu pairs at 3.89 Å, all of the Am–Am pairs at 3.89 Å, none of the Cu–Cu pairs at 7.48 Å and none of the Am–Am pairs at 7.48 Å)", "energy_meV_per_magnetic_atom": -5.1}, {"order": "spins opposed in half of the Am–Cu pairs at 3.19 Å, all of the Cu–Cu pairs at 3.89 Å, none of the Am–Am pairs at 3.89 Å, none of the Cu–Cu pairs at 7.48 Å and none of the Am–Am pairs at 7.48 Å", "energy_meV_per_magnetic_atom": 0}]}, "structure": {"cell": {"a": 5.502, "c": 7.477}, "sites": [["Ba", "2a", 0, 0, 0], ["Cu", "2b", 0.5, 0, 0.2767], ["Am", "2a", 0, 0, 0.4934], ["B", "2b", 0.5, 0, 0.7599], ["O", "2b", 0.5, 0, 0.945], ["O", "4c", 0.1567, 0.6567, 0.6724], ["O", "4c", 0.251, 0.751, 0.2911]], "relaxed_in": "r²SCAN", "starting_structure": "a guess, made by putting other elements into another crystal's structure, with its cell estimated from like compounds, by learned potentials and a fit to DFT's volumes"}, "ground_state": {"method": "r²SCAN", "program": "dft", "energy_above_hull_meV_per_atom": 35}, "notes_on_the_results": {"notes": ["By their coarse meshes of k-points, the list's energies can be several meV off.", "The magnetic order is undecided, since the states that were compared may fill their orbitals differently. The values are for the one that ends lowest. Spins are opposed in all of the Am–Am pairs at 3.89 Å and in none at 5.50 Å. The spins form alternating (100) layers, 2.8 Å apart. The pairs that O bridges at over 140° are Cu–O–Cu at 3.89 Å (174°), all opposed.", "No state is clearly lower than this one, of those found from 26 collinear starts. The list's distances and energies, per Am, are from rougher runs with fewer k-points, on one structure close to the final one. With the two compared states relaxed and with the full k-points, this state lies 60 meV per Am below parallel spins. The list leaves out further states, from +55 up.", "Parallel spins weren't found with it split alike, so the difference between the two isn't a coupling of spins alone."]}}